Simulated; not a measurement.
{"title": "Os dissolved in PtAl₂", "series": ["Guests in PtAl₂, on the Al site", "Guests in PtAl₂, on the Pt site", "Os in intermetallic compounds, on a host atom's site"], "method": "Plane-wave PAW DFT in our DFT code, in a neutral periodic cell of the ideal crystal, of fixed size, at 0 K, with no zero-point energy or spin–orbit coupling. The learned potential PET-OMat-S 1.0 proposed starting structures, and gives none of the values. r²SCAN relaxed them with quicker settings: a 2×2×2 k-mesh, a smearing of 0.2 eV, coarser grids, larger cores for a host's late metals, and plane waves that fade out around 390 eV. r²SCAN's energies are single points at those structures, on a 6×6×6 mesh (interpolated from a coarser one) with that cutoff at 570 eV and a search for lower electronic and magnetic states, and are extrapolated from a smearing of 0.1 eV to none. PBEsol, RPBE and optB86b-vdW gave single points on the coarse mesh, with spin only where r²SCAN has moments and with those structures stretched to each one's own lattice, and take r²SCAN's correction for the mesh.", "definitions": "A solution energy is that of putting one guest atom in the crystal, and is positive where that costs energy. The guest comes from hexagonal close-packed Os. A removed host atom goes to a reservoir at either of two limits. Each is where the host meets that pure element (face-centred cubic Pt; face-centred cubic Al) or, if that comes first, where the other element's vacancies cost nothing. Each method has its own limits, which are named as in r²SCAN. These are outer bounds, which ignore antisites, the host's other compounds and any that the guest would form. A relaxation volume is by how much the defect would swell a free crystal, from the cell's pressure. The strain energy is roughly what that swelling would take off the solution energy, and hasn't been taken off. A route's highest saddle includes the making of any vacancy, and so is its activation energy in equilibrium, along its easiest direction. Routes and sites that aren't listed aren't compared, and may be lower.", "known_errors": "These solution energies haven't been checked against measurements. In compounds, activation energies were on average 51% off the measured ones, and 9 of 10 were too high. That misses our mark for the values. In tests, a final mesh 1.6 times as dense moved 9 solution energies by 0.03 eV on average (0.9% of their size, and 0.06 eV at most). Cells of twice the size moved 15 solution energies by 0.05 eV on average (1.4% of their size, and 0.19 eV at most). VASP in our DFT code's place moved 9 solution energies by 0.01 eV on average (0.3% of their size, and 0.03 eV at most).", "doubts": ["Some of these results are doubtful; see the notes after them."], "host": {"name": "PtAl₂", "structure": "fluorite", "space_group": "Fm-3m (225)", "r²SCAN lattice constants, Å": [5.906, 5.906, 5.906], "r²SCAN bulk modulus, GPa": 141, "supercell": "96 sites, at least 11.81 Å from their images", "formation energy, eV per atom": {"r²SCAN": -0.97, "PBEsol": -0.87, "RPBE": -0.88, "optB86b-vdW": -0.88}, "r²SCAN mean Bader charges, e": {"Pt": -4.03, "Al": 2.02}, "r²SCAN chemical potentials, in eV from the pure elements'": {"Pt-rich": {"Pt": 0.0, "Al": -1.45}, "Al-rich": {"Pt": -2.9, "Al": 0.0}}}, "sites": {"on the Pt site": {"solution energy, eV": {"against pure Pt": {"r²SCAN": 2.26, "PBEsol": 2.25, "RPBE": 2.08, "optB86b-vdW": 2.11}, "Pt-rich": {"r²SCAN": 2.26, "PBEsol": 2.25, "RPBE": 2.08, "optB86b-vdW": 2.11}, "Al-rich": {"r²SCAN": -0.64, "PBEsol": -0.35, "RPBE": -0.56, "optB86b-vdW": -0.55}}, "agreement": "r²SCAN, PBEsol, RPBE and optB86b-vdW put its value against pure Pt from 2.08 to 2.26 eV, a spread of 8% of r²SCAN's value.", "in r²SCAN": {"guest's nearest atoms' distances, Å": {"Al": [2.51, 2.51, 2.51, 2.51, 2.51, 2.52, 2.52, 2.52]}, "guest's Bader charge, e": -4.77, "guest's Bader volume, Å³": 41.1, "guest's moment, μB": 0.0, "relaxation volume, Å³": -0.4, "those distances in the perfect crystal, Å": {"Al": [2.56, 2.56, 2.56, 2.56, 2.56, 2.56, 2.56, 2.56]}, "guest's distance from the site, Å": 0.0, "largest move of a host atom, Å": 0.04, "strain energy of the fixed cell, eV": 0.0, "atoms around the guest (x y z from it, Å)": "Al 1.45 -1.45 -1.45; Al -1.45 -1.45 -1.45; Al 1.45 1.45 -1.45; Al 1.45 -1.45 1.45; Al -1.45 1.45 -1.45; Al -1.45 -1.45 1.45; Al -1.45 1.45 1.45; Al 1.45 1.45 1.45"}}, "on the Al site": {"solution energy, eV": {"against pure Al": {"r²SCAN": 2.7, "PBEsol": 2.77, "RPBE": 2.59}, "Pt-rich": {"r²SCAN": 1.25, "PBEsol": 1.47, "RPBE": 1.27, "optB86b-vdW": 1.42}, "Al-rich": {"r²SCAN": 2.7, "PBEsol": 2.77, "RPBE": 2.59}}, "in r²SCAN": {"guest's nearest atoms' distances, Å": {"Pt": [2.57, 2.57, 2.57, 2.57], "Al": [2.92, 2.92, 2.92, 2.92, 2.92, 2.92]}, "guest's Bader charge, e": -0.33, "guest's Bader volume, Å³": 21.4, "guest's moment, μB": 0.0, "relaxation volume, Å³": -0.9, "those distances in the perfect crystal, Å": {"Pt": [2.56, 2.56, 2.56, 2.56], "Al": [2.95, 2.95, 2.95, 2.95, 2.95, 2.95]}, "guest's distance from the site, Å": 0.0, "largest move of a host atom, Å": 0.04, "strain energy of the fixed cell, eV": 0.0, "atoms around the guest (x y z from it, Å)": "Pt 1.48 1.48 1.48; Pt 1.49 -1.48 -1.48; Pt -1.48 -1.48 1.49; Pt -1.48 1.49 -1.48; Al 0.00 0.00 -2.92; Al -2.92 0.00 0.00; Al 0.00 -2.92 0.00; Al 0.00 2.92 0.00; Al 2.92 0.00 0.00; Al 0.00 0.00 2.92"}}}, "compared": {"Pt-rich": {"lowest of these sites": {"r²SCAN": "Al site", "PBEsol": "Al site", "RPBE": "Al site", "optB86b-vdW": "Al site"}, "each route's highest saddle over the guest on its lowest site, or in a pair with a vacancy where that lies lower, eV": {"by Al vacancies": {"PBEsol": 2.67, "RPBE": 2.41, "optB86b-vdW": 2.56}}, "such a pair's depth under the lowest site, with its vacancy paid for and with no clusters, eV": {"on Al sites": {"r²SCAN": -0.04, "PBEsol": -0.32, "RPBE": 0.14, "optB86b-vdW": -0.14}}}, "Al-rich": {"lowest of these sites": {"r²SCAN": "Pt site", "PBEsol": "Pt site", "RPBE": "Pt site", "optB86b-vdW": "Pt site"}, "each route's highest saddle over the guest on its lowest site, eV": {"by Al vacancies": {"r²SCAN": 7.54, "PBEsol": 7.07, "RPBE": 6.74, "optB86b-vdW": 7.18}}}}, "notes_on_the_results": {"doubts": ["The route by Al vacancies has doubts, which its own record lists."]}, "run_times": ["r²SCAN relaxation of the perfect supercell, in our DFT code (96 atoms): 54 s on 16 vCPUs (Intel Xeon).", "r²SCAN single points at the full cutoff, on the fine mesh with a search for lower electronic states, and on the coarse mesh, in our DFT code, 3 runs (96 atoms): 28 to 32 s each on one H100.", "single points in PBEsol, RPBE, optB86b-vdW, in our DFT code, 3 runs (96 atoms): 10 to 17 s each on one H100.", "relaxations of a reference crystal or molecule in each functional, in our DFT code, 8 runs (1 to 3 atoms): 6 to 20 s each on 8 vCPUs (AMD EPYC).", "a search for single sites' forms with the learned potential PET-OMat-S 1.0, which only proposes structures, 2 runs (96 atoms): 35 to 36 s each on 4 vCPUs (Intel Xeon).", "r²SCAN relaxations of one site, in our DFT code, 2 runs (96 atoms): 81 to 89 s each on 8 vCPUs (AMD EPYC 9755)."]}